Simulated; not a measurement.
{"material": "A free film of monoclinic (P2₁/c) HfO2 with (-111) faces, 6 layers of cations thick, at its crystal's own lattice, bare, doped with 1 × (2 Sc for Hf and 1 O vacancy) in the cell", "series": ["A free film of monoclinic (P2₁/c) HfO2 with (-111) faces, 6 layers of cations thick, at its crystal's own lattice, bare, doped with 1 × (a dopant's neutral group) in the cell. What changes is the dopant.", "A free film of a compound in the phase monoclinic (P2₁/c) with (-111) faces, 6 layers of cations thick, at its crystal's own lattice, bare, doped with 1 × (2 Sc for the host's cation and 1 O vacancy) in the cell. What changes is the compound.", "A free film of HfO2, 6 layers of cations thick, with 4 in each, at its crystal's own lattice, doped with 1 × (2 Sc for Hf and 1 O vacancy) in the cell. What changes is the phase and its face."], "method": "Plane-wave PAW DFT in VASP 6.6.1, with static nuclei and a 600 eV cutoff, on a neutral periodic film of Hf22Sc2O47 with 14 Å of vacuum and a dipole correction. It was cut from the crystal's r²SCAN+rVV10 structure (indexed on a cell of 5.087, 5.183 and 5.249 Å at 90.0°, 99.3° and 90.0°), with a face of 6.693 × 7.262 Å at 63.7°. Energies are on a 1×2 k-mesh that is shifted off Γ. Levels are on a 2×2 one with Γ, which can miss a band's edge, and so are HSE06's energies, as differences from r²SCAN+rVV10's. One-shot HSE06 is HSE06's energy and levels on r²SCAN+rVV10's orbitals, without self-consistency. There is no vibrational energy, substrate or electrode. The cell has 24 cation sites, 4 in each layer, so the dopants aren't dilute. At each depth the learned potential PET-MAD, with an electrostatic term of ours, searched their sites and surroundings, from the undoped film's r²SCAN+rVV10 structure. The dopants stay in the named layers of cations, or for an anion beside them, and anything that only balances their charge may lie about a layer further. The middle is only 2 layers under a face's, so it isn't the bulk. It is both central layers, which dopants may share, so the sign of the vacuum's step there can depend on which the search took. r²SCAN+rVV10 relaxed the lowest few, with every atom free and steps from PET-MAD, and the other functionals' values are single points on the lowest that keeps the phase, or failing that the lowest. For the solution energy the undoped film takes up 2 cations of bixbyite Sc2O3 and gives off 2 cations of monoclinic HfO2. By our own mark, a doped film keeps its phase if the bonds of the half of its cations that lie furthest from the dopants are, as vectors, within 0.16 Å of the undoped film's on average.", "known_errors": ["r²SCAN+rVV10's segregation energies, against 4 estimated from annealed surfaces (Y in ZrO2 and Al2O3, Ca in MgO and Mg in Al2O3): 143% off on average (our mark is 50%), and 3 are too large in size; 4 of 4 have the right sign. This missed our marks. Their trends across dopants, and the solution energies, are unchecked.", "The crystals' ionisation energies in HSE06, one-shot or self-consistent, against 9 from photoemission on oxides and GaN: 7% off on average (our mark is 10%), and 3 are too large in size; the changes between them are 71% off (mark 50%), and 24 of 27 go the right way. This missed our marks.", "A search with twice the effort, from another seed, found a lower form, by over 0.05 eV a cell, in 3 of 35 of the dopants' depths that keep their phase. The largest gain was 1.05 eV a cell, or 70% of their mean solution energy.", "In PBEsol, Quantum ESPRESSO's energies for each area differ from VASP's by 1.1% on average, in 82 of our bare films.", "On average over the 348 of our bare HfO2 films that had both, one-shot HSE06 differs from self-consistent HSE06 by 0.3% in the energy for each area, +0.05 eV (+0.6%) in the ionisation energy and +0.13 eV (+2.5%) in the gap.", "Another code, our DFT code, with its own PAW files, puts the polar, antipolar and tetragonal crystals' r²SCAN+rVV10 energies over the monoclinic's within 2.1 meV per cation of VASP's, and within 3.5%.", "A dopant's own empty level may be further off. One-shot gaps are wider than self-consistent ones by 10% in TiO2, 32% in CeO2, and within 5% of them in our other compounds that had both.", "A doped film often has several nearly tied forms, and which is lowest can change the vacuum's step by 1 eV, or as much as its whole size."], "doubts": ["Some of these results are doubtful; see the notes after them."], "thickness_at_the_crystal's_density_nm": 1.88, "segregation_energy_eV_per_Sc": {"about": "The film's energy with the dopants there, over that with them in its middle.", "in the top layer": {"r²SCAN+rVV10": -0.808, "r²SCAN": -0.723, "PBEsol": -0.677, "LDA": -0.758, "one-shot HSE06": -0.662, "methods_agree_on_the_sign": "yes"}, "in the second layer": {"r²SCAN+rVV10": -0.387, "r²SCAN": -0.316, "PBEsol": -0.289, "LDA": -0.386, "one-shot HSE06": -0.295, "methods_agree_on_the_sign": "yes"}}, "about_the_edges": "Against the vacuum beside each face. The film's own edges are its last filled and first empty levels, wherever in the film they lie.", "the_undoped_film's_own_edges_eV": {"r²SCAN+rVV10": {"top": {"ionisation_energy": 6.85, "electron_affinity": 2.66}, "bottom": {"ionisation_energy": 6.85, "electron_affinity": 2.66}, "gap": 4.19}, "one-shot HSE06": {"top": {"ionisation_energy": 7.6, "electron_affinity": 2.2}, "bottom": {"ionisation_energy": 7.6, "electron_affinity": 2.19}, "gap": 5.4}}, "about_the_sites": "Coordinations are Hoppe's effective ones, with their weighted bond lengths, and charges are Bader's. A vacancy's place is the undoped film's O site that is left over when the others are paired with the doped film's anions. Those often move so that two or more sites share the vacancy, and another of them, a few Å away, could then as well have been given.", "with_the_dopants": {"in the top layer": {"search": "PET-MAD relaxed 803 starts, of which 0 left the phase, and r²SCAN+rVV10 relaxed 3. Of PET-MAD's starts, 7 came from the forms that like dopants or hosts take. The others ended +0.13 and +0.17 eV from this one.", "r²SCAN+rVV10_change_in_the_bonds_far_from_them_A": 0.01, "that_change_in_each_layer_from_the_top_A": [0.37, 0.06, 0.02, 0.01, 0.01, 0.01], "solution_energy_eV_per_Sc": {"r²SCAN+rVV10": 0.024, "r²SCAN": 0.044, "PBEsol": 0.051, "LDA": 0.049, "one-shot HSE06": 0.074, "methods_agree_on_the_sign": "too close to tell"}, "change_from_the_undoped_film_in_the_top's_vacuum_over_the_bottom's_eV": {"r²SCAN+rVV10": -0.84, "r²SCAN": -0.84, "PBEsol": -0.79, "LDA": -0.79}, "the_film's_own_edges_eV": {"r²SCAN+rVV10": {"top": {"ionisation_energy": 6.01, "electron_affinity": 1.89}, "bottom": {"ionisation_energy": 6.84, "electron_affinity": 2.73}, "gap": 4.11}, "one-shot HSE06": {"top": {"ionisation_energy": 6.76, "electron_affinity": 1.35}, "bottom": {"ionisation_energy": 7.6, "electron_affinity": 2.19}, "gap": 5.41}}, "r²SCAN+rVV10_sites": [{"what": "Sc", "depth_under_the_top_layer_A": 0.36, "coordination": 5.9, "bond_A": 2.122, "bader_charge_e": 2.09}, {"what": "Sc", "depth_under_the_top_layer_A": -0.26, "distances_to_those_before_A": [3.24], "coordination": 4.7, "bond_A": 2.09, "bader_charge_e": 2.1}, {"what": "O vacancy", "depth_under_the_top_layer_A": -1.3, "distances_to_those_before_A": [2.26, 2.25]}]}, "in the second layer": {"search": "PET-MAD relaxed 865 starts, of which 0 left the phase, and r²SCAN+rVV10 relaxed 4. Of PET-MAD's starts, 12 came from the forms that like dopants or hosts take. The others ended +0.55, +0.69 and +0.77 eV from this one.", "r²SCAN+rVV10_change_in_the_bonds_far_from_them_A": 0.05, "that_change_in_each_layer_from_the_top_A": [0.82, 0.34, 0.15, 0.08, 0.04, 0.03], "solution_energy_eV_per_Sc": {"r²SCAN+rVV10": 0.445, "r²SCAN": 0.451, "PBEsol": 0.438, "LDA": 0.421, "one-shot HSE06": 0.441, "methods_agree_on_the_sign": "yes"}, "change_from_the_undoped_film_in_the_top's_vacuum_over_the_bottom's_eV": {"r²SCAN+rVV10": -0.72, "r²SCAN": -0.73, "PBEsol": -0.66, "LDA": -0.66}, "the_film's_own_edges_eV": {"r²SCAN+rVV10": {"top": {"ionisation_energy": 6.12, "electron_affinity": 2.04}, "bottom": {"ionisation_energy": 6.84, "electron_affinity": 2.76}, "gap": 4.08}, "one-shot HSE06": {"top": {"ionisation_energy": 6.87, "electron_affinity": 1.57}, "bottom": {"ionisation_energy": 7.6, "electron_affinity": 2.29}, "gap": 5.3}}, "r²SCAN+rVV10_sites": [{"what": "Sc", "depth_under_the_top_layer_A": 2.97, "coordination": 6.5, "bond_A": 2.168, "bader_charge_e": 2.12}, {"what": "Sc", "depth_under_the_top_layer_A": 2.77, "distances_to_those_before_A": [3.36], "coordination": 6.4, "bond_A": 2.166, "bader_charge_e": 2.11}, {"what": "O vacancy", "depth_under_the_top_layer_A": -0.55, "distances_to_those_before_A": [4.72, 4.68]}]}, "in the middle": {"search": "PET-MAD relaxed 871 starts, of which 2 left the phase, and r²SCAN+rVV10 relaxed 3. Of PET-MAD's starts, 9 came from the forms that like dopants or hosts take. The others ended +0.06 and +0.10 eV from this one.", "r²SCAN+rVV10_change_in_the_bonds_far_from_them_A": 0.04, "that_change_in_each_layer_from_the_top_A": [0.05, 0.06, 0.22, 0.28, 0.04, 0.02], "solution_energy_eV_per_Sc": {"r²SCAN+rVV10": 0.832, "r²SCAN": 0.767, "PBEsol": 0.728, "LDA": 0.807, "one-shot HSE06": 0.736, "methods_agree_on_the_sign": "yes"}, "change_from_the_undoped_film_in_the_top's_vacuum_over_the_bottom's_eV": {"r²SCAN+rVV10": 0.13, "r²SCAN": 0.13, "PBEsol": 0.12, "LDA": 0.12}, "the_film's_own_edges_eV": {"r²SCAN+rVV10": {"top": {"ionisation_energy": 6.85, "electron_affinity": 3.34}, "bottom": {"ionisation_energy": 6.71, "electron_affinity": 3.21}, "gap": 3.51}, "one-shot HSE06": {"top": {"ionisation_energy": 7.6, "electron_affinity": 2.75}, "bottom": {"ionisation_energy": 7.47, "electron_affinity": 2.62}, "gap": 4.85}}, "r²SCAN+rVV10_sites": [{"what": "Sc", "depth_under_the_top_layer_A": 9.95, "coordination": 5.8, "bond_A": 2.105, "bader_charge_e": 2.09}, {"what": "Sc", "depth_under_the_top_layer_A": 6.03, "distances_to_those_before_A": [4.26], "coordination": 5.8, "bond_A": 2.111, "bader_charge_e": 2.1}, {"what": "O vacancy", "depth_under_the_top_layer_A": 8.21, "distances_to_those_before_A": [2.23, 2.25]}]}}, "r²SCAN+rVV10_structure_with_the_dopants_in_the_top_layer": {"cell_A": [[6.693, 0.0, 0.0], [3.221, 6.509, 0.0], [0.0, 0.0, 31.7]], "fractional_positions": {"O": "0.8418 0.9805 0.7792; 0.3781 0.4947 0.7779; 0.1002 0.1455 0.7675; 0.8184 0.5256 0.7636; 0.4932 0.1679 0.7328; 0.0465 0.6862 0.7245; 0.4247 0.8032 0.7195; 0.7889 0.2401 0.6969; 0.1460 0.3458 0.6843; 0.7078 0.8738 0.6748; 0.3887 0.5170 0.6616; 0.1132 0.8969 0.6519; 0.7948 0.5406 0.6356; 0.3504 0.0687 0.6294; 0.7169 0.1844 0.6178; 0.0924 0.5949 0.5954; 0.4503 0.7172 0.5848; 0.0103 0.2415 0.5778; 0.6923 0.8888 0.5641; 0.4158 0.2642 0.5507; 0.0979 0.9112 0.5365; 0.6570 0.4356 0.5299; 0.0127 0.5598 0.5180; 0.3987 0.9601 0.4973; 0.7548 0.0841 0.4854; 0.3142 0.6091 0.4787; 0.9961 0.2562 0.4651; 0.7192 0.6309 0.4509; 0.4021 0.2784 0.4377; 0.9609 0.8029 0.4308; 0.3178 0.9277 0.4191; 0.6994 0.3304 0.3979; 0.0614 0.4500 0.3865; 0.6171 0.9785 0.3796; 0.3026 0.6224 0.3664; 0.0239 0.0008 0.3523; 0.7101 0.6472 0.3384; 0.2646 0.1732 0.3312; 0.6232 0.2851 0.3192; 0.0129 0.6959 0.2995; 0.3653 0.8256 0.2886; 0.9193 0.3516 0.2820; 0.5957 0.9954 0.2578; 0.3281 0.3582 0.2495; 0.0282 0.0241 0.2384; 0.5619 0.5378 0.2347; 0.9409 0.6681 0.2208", "Sc": "0.1869 0.8248 0.7608; 0.7076 0.8324 0.7414", "Hf": "0.7305 0.2793 0.7587; 0.1687 0.3809 0.7499; 0.5107 0.2059 0.6674; 0.0333 0.6563 0.6579; 0.4670 0.7590 0.6557; 0.9920 0.2068 0.6450; 0.8106 0.5780 0.5682; 0.3384 0.0236 0.5601; 0.7705 0.1275 0.5544; 0.2957 0.5760 0.5461; 0.1172 0.9447 0.4688; 0.6416 0.3919 0.4609; 0.0738 0.4956 0.4555; 0.5988 0.9423 0.4471; 0.4202 0.3123 0.3705; 0.9455 0.7613 0.3619; 0.3828 0.8582 0.3556; 0.9008 0.3147 0.3483; 0.2431 0.1301 0.2665; 0.7333 0.6798 0.2659; 0.6822 0.2391 0.2574; 0.1962 0.6824 0.2489"}}, "notes_on_the_results": {"doubts": ["With the dopants in the second layer, the O vacancy has ended at or partly at the top face, so the values there include its own segregation."]}, "run_times": ["a crystal's r²SCAN+rVV10 relaxation in VASP, with steps from PET-MAD, 2 runs (12 to 40 atoms): 473 to 2,091 s each on 16 vCPUs (AMD EPYC).", "a search of the faces with the learned potential PET-MAD, 2 runs (72 atoms): 205 to 261 s each on 16 vCPUs (AMD EPYC).", "a film's r²SCAN+rVV10 relaxation in VASP, with steps from PET-MAD, 12 runs (71 to 72 atoms): 616 to 2,432 s each on 16 vCPUs (AMD EPYC, Intel Xeon).", "a search of the dopants' sites with the learned potential PET-MAD, 12 runs (71 atoms): 204 to 465 s each on 32 vCPUs (AMD EPYC, Intel Xeon).", "a search of the dopants' sites with the learned potential PET-MAD, 6 runs (71 atoms): 31 to 137 s each on 8 vCPUs (AMD EPYC, Intel Xeon).", "a film's single points in VASP, in r²SCAN+rVV10, r²SCAN, PBEsol and the LDA, with Bader's charges by critic2, 4 runs (71 to 72 atoms): 1,076 to 1,691 s each on 16 vCPUs (AMD EPYC, Intel Xeon).", "a film's one-shot HSE06 single point in VASP, after one in r²SCAN+rVV10, 4 runs (71 to 72 atoms): 1,156 to 1,525 s each on 32 vCPUs (AMD EPYC, Intel Xeon).", "a crystal's single points in VASP, in r²SCAN+rVV10, r²SCAN, PBEsol and the LDA, with Bader's charges by critic2 (12 atoms): 213 s on 8 vCPUs (AMD EPYC).", "a crystal's one-shot HSE06 single point in VASP, after one in r²SCAN+rVV10, 2 runs (12 atoms): 135 to 283 s each on 8 vCPUs (AMD EPYC).", "a crystal's single points in VASP, in r²SCAN+rVV10, r²SCAN, PBEsol and the LDA, with Bader's charges by critic2, 2 runs (12 to 40 atoms): 176 to 1,396 s each on 16 vCPUs (AMD EPYC).", "a crystal's one-shot HSE06 single point in VASP, after one in r²SCAN+rVV10 (40 atoms): 729 s on 16 vCPUs (AMD EPYC)."]}